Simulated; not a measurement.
{"formula": "Na2Sr3NpO6", "space_group": "C2/m", "property": "band gap", "method": {"name": "HSE06, without phonons or spin–orbit coupling", "program": "dft", "known_error": "We have no test on such magnets, and in our tests on four magnetic dioxides of actinides HSE06 missed the measured gap by 0.3 eV on average."}, "notes": ["Whether the gap is direct is judged in the zone of the magnetic cell, which is twice as large as the crystal's primitive cell and folds its bands.", "Spin–orbit coupling, which is left out, splits a partly filled f shell, and may change this gap markedly.", "The remaining notes are on the crystal's structure and ground state.", "A partly filled 5f shell has several states in r²SCAN, and a calculation can end in one that is up to 0.1 eV per atom above the lowest, with another gap and another ranking of the magnetic orders.", "The ground state's moments on neptunium are the spins alone, without the orbital moments that spin–orbit coupling brings. The real moments on neptunium, and their order, may be quite different, or they may vanish.", "r²SCAN puts the filled 5f levels of neptunium too high and the empty ones too low, so the real gap may be much wider than r²SCAN's, as it was by 1.5 to 2 eV in our tests of three dioxides.", "r²SCAN can choose the wrong magnetic order, or give one to a crystal that really has none."], "values": {"band_gap_eV": 3.75, "gap_type": "indirect, but nearly direct", "least_direct_gap_eV": 3.76, "band_gap_with_spin_orbit_eV": null}, "structure": {"cell": {"a": 6.147, "b": 10.617, "c": 6.07, "beta": 109.42}, "sites": [["Na", "4g", 0, 0.1657, 0], ["Sr", "2c", 0, 0, 0.5], ["Sr", "4h", 0, 0.3257, 0.5], ["Np", "2b", 0, 0.5, 0], ["O", "4i", 0.2829, 0, 0.2396], ["O", "8j", 0.2309, 0.3492, 0.2396]], "relaxed_in": "r²SCAN", "starting_structure": "a calculated one from the Alexandria database"}, "ground_state": {"method": "r²SCAN", "program": "dft", "energy_above_hull_meV_per_atom": 22, "band_gap_eV": 1.68, "band_gap_with_spin_orbit_eV": 1.61, "magnetic_order": "antiferromagnetic"}, "notes_on_the_results": {"notes": ["HSE06 with spin–orbit coupling isn't set up here for magnets. The change that the coupling makes in r²SCAN would leave a gap of 3.68 eV, but what it does to this partly filled shell there needn't hold in HSE06."]}, "run_times": {"this_property": ["HSE06 single point with band energies, 2 runs (24 atoms, 24 k-points, bands at 3 k-points, spin-polarised): 7.8 to 10 min each on 16 vCPUs (Intel Xeon).", "PBEsol+U single point, 2 runs (24 atoms, 9 k-points, spin-polarised): 9 to 33 s each on 4 vCPUs (AMD EPYC).", "PBEsol+U search for the lowest filling of the orbitals (24 atoms, 9 k-points, spin-polarised, light settings): 2.2 min on 4 vCPUs (AMD EPYC).", "Together these used 5.1 vCPU-hours."]}}